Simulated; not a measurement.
{"step": "AlCl3* → AlCl2* + Cl*", "covered_by": "CO*, 12 in the cell, or 11.2 a nm²", "face": "RuAl(100)", "about": "Part of a network of reactions for the thermal atomic layer deposition of RuAl on itself. The slab was cut from the crystal at rev-vdW-DF2's lattice (a = 2.993 Å), and is 8.8 Å thick, with its lowest 57% of atoms held and Al outermost. In rev-vdW-DF2 it had the lowest surface energy of 8 endings of 5 low-index faces that aren't polar, each in its smallest cell, at chemical potentials midway between those of the film's equilibria with its two neighbouring solids. In rev-vdW-DF2's tests of this slab with Cl, CO and an adatom, a finer k-mesh than the energies' moved an energy of adsorption by up to 0.02 eV (0.9%), a wider cell (where the site was the same) by 0.02 eV (0.9%), and more held layers by 0.02 eV (1.2%), where the percentages are of those energies' mean size.", "method": "Plane-wave PAW DFT in our DFT code. rev-vdW-DF2 made the structures and vibrations, from starts that learned potentials proposed, and r²SCAN+rVV10, optB88-vdW and RPBE are single points on those structures. optB88-vdW is close kin to rev-vdW-DF2, so their agreement shows little. RPBE has no dispersion, so it binds large fragments too weakly, to the slab and to each other. A star marks what is adsorbed. Energies are electronic, with no zero-point energy unless they say so. PET-MAD ran with D3 dispersion. The slab is Al48Ru36, with its lowest 48 atoms held, in a cell of 1.07 nm² by 27.5 Å, with a dipole correction. Its k-mesh is 2×2 shifted for structures and 3×3 for energies, which are extrapolated from a Gaussian smearing of 0.2 eV. Each energy had a search for lower electronic states. rev-vdW-DF2's also tested for a magnet, and the other methods have spin only where it found one. In a bond or a structure the slab's atoms are marked (s) and the layer's (l), and z is from the slab's highest atom under the layer alone. Atoms count as bonded within 1.22 times the sum of their covalent radii plus 0.1 Å, and hollows of different stacking aren't told apart. Wavenumbers are with the slab held still, so by the reduced mass the stretch of a bond to one of its atoms is too low, by up to about half where that atom is much the lighter. The layer is held still too, so the stretch of a heavy atom's bond to one of its light atoms can be several times too low. The layer's copies are spectators, and whatever the equation names is added to them. Every structure has that same count, which stay whole on the slab but are arranged anew, and its energy is taken against the layer alone, as its own search arranged it, which needn't be the lowest way. What is added can squeeze the spectators into the rest of a small cell, which can cost more than on a wide face at this coverage. Only a metal atom that is added, bare or in a complex, may bond to spectators, and not if one of its ligands is their like. Any other bond to one counts as another species, and so as another step. Whether such a layer would form, or last at a process's temperature, isn't tested here. Each reactant and product is at its lowest found, in a cell of its own with the whole layer. But AlCl3* was sought by landing the free molecule, so a lower form may lie behind a barrier. A path may pass through such a form, and the values still count from the given one.", "the_layer_alone_in_rev-vdW-DF2": {"copies_by_their_bonds": {"C to 1 Al": 12}}, "search": "The learned potential PET-MAD began 18 scans and 40 guesses with the bonds half made, tried tops in 80 further arrangements of the spectators, and refined the lowest. DFT tried 3 of its lowest paths, and a lower one may exist. Moves between sites, of the spectators too, are taken to be faster than the step.", "known_errors": ["Against 15 barriers of small molecules on Ru, Rh, Ir and NiAl, derived from measurements (three are those of functionals that match molecular beams, one of them RPBE), the mean absolute error was 0.41 eV (46% of the mean size) in rev-vdW-DF2, 0.50 (55%) in r²SCAN+rVV10, 0.35 (39%) in optB88-vdW and 0.16 (18%) in RPBE. On average rev-vdW-DF2 put the 7 from the gas 0.56 eV (77%) too low, the 5 splittings on the surface 0.29 eV (31%) too low and the 3 recombinations 0.28 eV (22%) too high. In rev-vdW-DF2, 29 differences between them of over 0.2 eV (0.87 on average) were 58% off, and 86% had the right sign. So rev-vdW-DF2 missed our pass mark (0.2 eV and 25%, with differences under 50% off and 85% right in sign). RPBE met it. Trends between faces are barely tested. No measured case had a halogen, a precursor or a large ligand, or was on Mo or a silicide.", "In all 26 whole reactions that were checked against tabulated enthalpies (of metal halides, carbonyls and RuO₄), all four methods put the way from the gaseous precursor to the film too far uphill, by a mean 1.6 to 1.9 eV a molecule (47% to 57% of the mean size). Their spread doesn't show this error, and how it's shared among the steps is unknown.", "That check is of clean faces. Among spectators only two values were checked, water's binding among O on Ru and CO's barrier to burning among O on Rh (with 0.44 of a layer, against the measured 0.5), and the mean absolute error was 0.18 eV (20% of the mean size) in rev-vdW-DF2, 0.33 (37%) in r²SCAN+rVV10, 0.18 (21%) in optB88-vdW and 0.27 (30%) in RPBE. These are too few for a pass.", "A lower arrangement may exist. A fragment that is no step's reactant has seldom had such a start.", "Of 161 random states and tops on covered faces, a search twice as long from another seed found one lower by over 0.1 eV for 29 (18%), by 1.12 eV at most, and only a higher one for 25. It found one for 1 of the 2 that had none.", "In 14 random cases with no spin in the narrower cells, VASP's r²SCAN+rVV10 gave the saddles' heights over their two ends within 0.008 eV of this program's on average (1.0% of their mean size), and 0.04 eV at worst."], "outcome": "The top is a saddle that was converged on DFT's forces, with a negative curvature along its mode. DFT relaxations from its two sides gave the structures before and after it. Those could stop at 0.05 eV/Å, so either may be a shelf and no true minimum.", "top_above_the_reactants_eV": {"covered": {"rev-vdW-DF2": 1.54, "r²SCAN+rVV10": 1.15, "optB88-vdW": 1.91, "RPBE": 3.93, "range": "2.78 eV, 130% of their mean size (0.76 eV without RPBE)"}, "clean": {"rev-vdW-DF2": 0.57, "r²SCAN+rVV10": 0.69, "optB88-vdW": 0.54, "RPBE": 0.51}}, "top_above_the_free_molecule_eV": {"covered": {"rev-vdW-DF2": 1.25, "r²SCAN+rVV10": 0.81, "optB88-vdW": 1.47, "RPBE": 4.08, "range": "3.27 eV, 172% of their mean size (0.66 eV without RPBE)", "signs": "agree"}, "clean": {"rev-vdW-DF2": -1.98, "r²SCAN+rVV10": -1.97, "optB88-vdW": -2.03, "RPBE": -1.16}}, "rise_of_the_top_from_the_clean_face_eV": {"rev-vdW-DF2": 3.22, "r²SCAN+rVV10": 2.78, "optB88-vdW": 3.5, "RPBE": 5.24, "range": "2.46 eV, 67% of their mean size (0.72 eV without RPBE)", "signs": "agree"}, "rates": {"about": "By transition-state theory, at kT/h over the highest in free energy of the top and the two sides, with no tunnelling, diffusion or count of equivalent paths. Where two fragments meet, a constant is per site, and is to be multiplied by both coverages. The adsorbate's atoms vibrate harmonically on a rigid slab, with imaginary modes and those under 50 cm⁻¹ raised to that, which understates the entropy of what is loosely bound. They leave out the layer's own vibrations and the entropy of its arrangements. The products apart have no energy here, so no rise to them is counted.", "°C": [200, 300, 400], "forward": {"rev-vdW-DF2_zero_point_change_to_the_top_eV": 0.02, "rev-vdW-DF2_prefactor_over_the_top_at_300_°C_per_s": "2.2e+10", "log10_rate_constant_per_s": {"rev-vdW-DF2": [-6.2, -3.4, -1.4], "r²SCAN+rVV10": [-2.1, 0.0, 1.5], "optB88-vdW": [-10.2, -6.6, -4.2], "RPBE": [-31.7, -24.4, -19.2], "range": [29.6, 24.4, 20.7], "range_without_RPBE": [8.1, 6.6, 5.7]}}, "from_the_gas": {"about": "Of an ideal gas that is trapped at every collision, and then either leaves or takes this step, on 15 sites a nm². It assumes a free way to where the path begins, which may be a ready hole in the layer, so the real chance may be orders of magnitude lower.", "collisions_per_site_and_s_at_10_Pa": [7000.0, 6400.0, 5900.0], "log10_chance_per_collision_if_the_way_in_is_free": {"rev-vdW-DF2": [-19.5, -16.9, -15.1], "r²SCAN+rVV10": [-14.8, -13.1, -11.9], "optB88-vdW": [-21.8, -18.9, -16.8], "RPBE": [-49.6, -41.8, -36.3], "range": [34.8, 28.7, 24.4], "range_without_RPBE": [7.0, 5.8, 4.9]}}}, "in_rev-vdW-DF2": {"apart": {"AlCl3*": "it lies clear of the slab"}, "along_the_path": {"before": {"eV_against_the_top_on_the_structures_mesh": -0.3, "parting_Al1–Cl3_Å": 2.4, "bonded": "Cl to 1 Al; Al to a spectator's O (×2)"}, "top": {"eV_against_the_top_on_the_structures_mesh": 0.0, "parting_Al1–Cl3_Å": 3.44, "bonded": "Cl to 1 Al; Al to a spectator's O (×2)"}, "after": {"eV_against_the_top_on_the_structures_mesh": -0.01, "parting_Al1–Cl3_Å": 3.58, "bonded": "Al to 1 Al; Cl to 1 Al; Al to a spectator's O (×2)"}}, "at_the_top": {"bonds_to_the_slab_Å": {"Cl3–Al(s)": [2.2]}, "own_bonds_Å": {"Al1–Cl2": 2.11, "Al1–Cl4": 2.1}, "bader_charge_e": "not given, as its basins were doubtful", "work_function_eV": {"the_layer_alone": 5.19, "with_it": 5.67}, "wavenumbers_cm-1": "60 72 96 112 129 138 172 263 286 334 518 556", "to_the_nearest_spectators_Å": ["Al1–O(l) 1.85", "Al1–O(l) 1.85", "Cl3–C(l) 2.78"], "structure_Å": "Al1 0.00 0.00 2.94; Cl2 1.32 1.48 3.68; Cl3 -0.97 3.23 2.25; Cl4 -0.82 -1.11 4.52; Al(s) -0.94 3.21 0.05; O(l) 0.98 -0.92 1.67; O(l) -1.37 0.15 1.70; C(l) -3.26 4.80 2.09"}}, "notes": ["AlCl3* is bound differently on the clean face (Al to 4 Al and 1 Ru; Cl to 1 Al (×3)), so the two faces' values are of unlike states.", "The clean face's top is no saddle.", "The two faces' tops are bound in unlike ways, so their difference includes a change of path.", "In RPBE the reactant lies above the free molecule at this structure, so barriers and rates from that state mean little there."], "doubts": ["Some of these results are doubtful; see the notes after them."], "notes_on_the_results": {"doubts": ["On PET-MAD 9 of 56 starts of AlCl3* broke up, so it may split where it reaches the slab, as most of those starts put it in a ready hole in the layer. Its state is only the lowest that stayed whole.", "On a rigid slab the saddle has no imaginary mode, so its lowest one is left out of the rates."]}, "run_times": ["a search for a fragment's layers with the learned potential PET-MAD (132 atoms): 3,800 s on 16 vCPUs (AMD EPYC).", "anneals by molecular dynamics, and relaxations with a learned potential, and not DFT (108 atoms): 190 s on one shared H100.", "relaxations with a learned potential, and not DFT (108 atoms): 2 s on one shared H100.", "rev-vdW-DF2 relaxation of a slab in our DFT code, 5 runs (108 atoms): 61 to 398 s each on 16 vCPUs (AMD EPYC, Intel Xeon).", "rev-vdW-DF2 single point on a slab in our DFT code, with a search for lower electronic states, 4 runs (108 to 112 atoms): 46 to 467 s each on 16 vCPUs (AMD EPYC, Intel Xeon).", "a search for a fragment's poses with the learned potential PET-MAD (88 atoms): 437 s on 16 vCPUs (AMD EPYC).", "a search for a step's saddles with the learned potential PET-MAD, 2 runs (88 to 112 atoms): 785 to 3,993 s each on 16 vCPUs (AMD EPYC, Intel Xeon).", "a search for a fragment's poses among spectators with the learned potential PET-MAD (112 atoms): 1,031 s on 16 vCPUs (AMD EPYC).", "rev-vdW-DF2 search for a saddle and its ends in our DFT code, with the learned potential PET-MAD choosing the steps (112 atoms): 695 s on 16 vCPUs (AMD EPYC).", "r²SCAN+rVV10 single point on a slab in our DFT code, with a search for lower electronic states, 2 runs (108 to 112 atoms): 137 to 197 s each on 16 vCPUs (AMD EPYC, Intel Xeon).", "optB88-vdW single point on a slab in our DFT code, with a search for lower electronic states, 2 runs (108 to 112 atoms): 95 to 103 s each on 16 vCPUs (Intel Xeon).", "RPBE single point on a slab in our DFT code, with a search for lower electronic states, 2 runs (108 to 112 atoms): 40 to 146 s each on 16 vCPUs (AMD EPYC, Intel Xeon).", "rev-vdW-DF2 force constants of an adsorbate by finite differences in our DFT code (112 atoms): 477 s on 16 vCPUs (Intel Xeon)."]}